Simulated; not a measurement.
{"formula": "Ti3Ge2", "space_group": "P4/mbm", "property": "orbital make-up of the electronic states", "method": {"name": "r²SCAN, with Löwdin's projections of the states", "program": "our DFT code", "known_error": "In our tests on 61 crystals, our DFT code and VASP agreed within 0.05 eV on a centre and 1 point on a share nine times in ten, but another choice of orbitals often changes a share by 10 to 60% of itself, and typically moves a centre by 0.1 eV, or by 0.3 for an early metal's d and 0.7 for a metal's p."}, "notes": ["Our DFT code projects the states on free atoms' orbitals, made orthogonal by Löwdin's method, and our own script averages over energy, so counts and shares are approximate.", "A shell's centre is the mean energy of the middle 80% of its filled states, over all its element's atoms, and its marks are the means around their 10% and 90% points. Its count includes its share of the bonds, so a formally empty shell has one too.", "Energies are from the Fermi level, and states are counted down to −17 eV. A shell may have gaps between its marks, so its centre is a mean and needn't be a level. Weight in a distant band can pull a mark far out, and the centre too.", "Densities of states are of both spins, and are converged to about 5%, except beside narrow peaks and in dips. Those at the Fermi level are averaged over about 0.1 eV, so beside a steep edge they take in its tail.", "The rest of the states lies in shells that aren't named, such as most elements' outer s, or in no orbital, as between the atoms. Most metals' empty p shells aren't projected on, so their neighbours' counts and shares take in part of that weight."], "caution": "The crystal's structure or ground state is in some doubt; see the notes after the results.", "values": {"filled_shells": {"Ti 3d": {"electrons_per_atom": 3.0, "centre_eV": -1.48, "lower_mark_eV": -4.7, "upper_mark_eV": -0.3}, "Ge 4s": {"electrons_per_atom": 1.3, "centre_eV": -9.24, "lower_mark_eV": -11.1, "upper_mark_eV": -5.9}, "Ge 4p": {"electrons_per_atom": 3.1, "centre_eV": -3.26, "lower_mark_eV": -6.2, "upper_mark_eV": -1.4}}, "states_at_the_fermi_level_per_eV_per_atom": 0.66, "mean_states_per_eV_per_atom_in_ranges_from_the_fermi_level": {"−1.5 to 0 eV": 0.86, "−0.3 to 0 eV": 0.73, "0 to 0.3 eV": 0.62, "0 to 1.5 eV": 0.63}, "shares_at_the_fermi_level_percent": {"Ti 3d": 89, "Ge 4p": 7, "the rest": 4}, "states_at_the_fermi_level_per_eV_per_atom_of_its_element": {"Ti 3d": 0.98, "Ge 4s": 0.006, "Ge 4p": 0.11}}, "structure": {"cell": {"a": 6.768, "c": 3.491}, "sites": [["Ti", "2a", 0, 0, 0], ["Ti", "4h", 0.1688, 0.6688, 0.5], ["Ge", "4g", 0.3667, 0.8667, 0]], "relaxed_in": "r²SCAN", "starting_structure": "a calculated one from the Alexandria database"}, "ground_state": {"method": "r²SCAN", "program": "our DFT code", "energy_above_hull_meV_per_atom": 45, "magnetic_order": "antiferromagnetic", "kind_of_order_is_decided_in_this_method": false}, "notes_on_the_results": {"notes": ["Within 1.5 eV of the Fermi level the density of states, per eV and atom and averaged over about 0.1 eV, is highest (1.25) at −1.00 eV. It stays above half of that from −1.23 to +0.23 eV. Within 1.5 eV of the Fermi level it is lowest (0.33) at +0.80 eV.", "The remaining notes are on the crystal's structure and ground state.", "The magnetic order is undecided, since the lowest states are too close to rank with confidence. Only some starts reach its moments, and DFT often gives such a metal moments that the real one lacks, so this one's may not be real."]}, "run_times": {"this_property": ["Our DFT code, r²SCAN single point with density of states (20 atoms, 180 k-points, 10×10×10 k-mesh for the density of states, spin-polarised): 58 s on 16 vCPUs (AMD EPYC)."]}}